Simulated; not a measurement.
{"formula": "Na3CeY2O6", "space_group": "C2/m", "property": "relaxed structure and formation energy", "method": {"name": "r²SCAN+U (U = 1 eV on Ce)", "program": "dft", "known_error": "On oxides and halides of Ce and uranium in our tests, it missed measured formation enthalpies by 0.04 eV per atom on average."}, "notes": ["A learned potential took the relaxation's first steps, and DFT finished it. No distortion of lower symmetry was looked for, except any that an order of spins or orbitals brings, so the crystal may be unstable against one.", "The hull is built from a list of measured and predicted phases of these elements, in the same method. Most of those were relaxed by a learned potential and then loosely by DFT, which in a few left the potential's cell as it was.", "The energies of the metals with a U, and of O₂, F₂ and Cl₂, each have a shift that is fitted to measured formation enthalpies.", "A label such as Na1 counts that element's sites, in the structure's order.", "The formation energy is relative to bcc Na, Ce's fitted energy, hcp Y (ferromagnetic in r²SCAN, unlike the real metal; the moments lower that metal by about 40 meV per Y atom) and O₂'s fitted energy.", "Our list of phases has no other structure of this formula, so none was compared.", "The electrons with a U may settle in several states, and this is the lowest that a search found in this cell. The moment on Ce is the spin alone, without the orbital moment, which opposes the spin and is usually larger.", "In our tests on UO₂, CeO₂ and CeF₃, the gap in r²SCAN+U was about 1 to 3 eV too narrow (against the measured gaps in Chen and Kaltsoyannis, J. Phys. Chem. C 126, 11426, 2022; Lukens et al., Chemical Science, 2023; and Itoh et al., Journal of Luminescence, 2009).", "r²SCAN+U can choose the wrong magnetic order, or give one to a crystal that really has none."], "caution": "Some of these results are doubtful; see the notes after them.", "structure": {"cell": {"a": 6.01, "b": 10.418, "c": 5.866, "beta": 109.88}, "sites": [["Na", "2a", 0, 0, 0], ["Na", "4g", 0, 0.3288, 0], ["Ce", "2d", 0, 0.5, 0.5], ["Y", "4h", 0, 0.1665, 0.5], ["O", "4i", 0.2256, 0, 0.7158], ["O", "8j", 0.2439, 0.3272, 0.7141]], "relaxed_in": "r²SCAN+U (U = 1 eV on Ce)", "before_relaxation": {"source": "a calculated one from the Alexandria database", "space_group": "C2/m", "cell": {"a": 6.042, "b": 10.469, "c": 5.961, "beta": 109.71}, "sites": [["Na", "2a", 0, 0, 0], ["Na", "4g", 0, 0.3301, 0], ["Ce", "2d", 0, 0.5, 0.5], ["Y", "4h", 0, 0.1665, 0.5], ["O", "4i", 0.2289, 0, 0.7133], ["O", "8j", 0.2417, 0.329, 0.7125]]}}, "values": {"formation_energy_eV_per_atom": -3.058, "energy_above_hull_meV_per_atom": 26, "band_gap_eV": 1.73, "gap_is_direct": true, "least_direct_gap_eV": 1.73, "density_g_per_cm3": 4.64, "volume_Å3_per_atom": 14.39, "magnetic_order": "ferromagnetic", "kind_of_order_is_decided_in_this_method": false, "net_moment_μB_per_formula_unit": 1.0, "dimensions_of_bonding": 3, "is_polar": false, "nearest_neighbours_Å": {"Y–O": 2.29, "Ce–O": 2.39, "Na–O": 2.46}, "neighbours": {"Na1": "6 O (2 at 2.48 and 4 at 2.58 Å) [NaO₆ octahedron, angles 85 to 95°]", "Na2": "6 O (2 at 2.46, 2 at 2.58 and 2 at 2.61 Å) [NaO₆ octahedron, angles 84 to 97°]", "Ce": "6 O (4 at 2.39 and 2 at 2.40 Å) [CeO₆ octahedron, angles 82 to 98°]", "Y": "6 O (2 at 2.29 and 4 at 2.30 Å) [YO₆ octahedron, angles 82 to 96°]", "O1": "2 Y at 2.30 Å, 1 Ce at 2.40 Å and 3 Na (1 at 2.48 and 2 at 2.61 Å)", "O2": "2 Y at 2.29 and 2.30 Å, 1 Ce at 2.39 Å and 3 Na (1 at 2.46 and 2 at 2.58 Å)"}, "shortest_distances_of_other_pairs_Å": {"Na–Y": 3.39, "Na–Ce": 3.41, "Na–Na": 3.42, "Y–Y": 3.47, "Ce–Y": 3.47}, "lowest_mixture_of_other_formulas": [{"formula": "NaYO2", "space_group": "C2/c", "share_of_atoms": 0.667, "formation_energy_eV_per_atom": -3.127, "structure_is_from": "the Materials Project"}, {"formula": "NaCeO2", "space_group": "I4_1/amd", "share_of_atoms": 0.333, "formation_energy_eV_per_atom": -2.999, "structure_is_from": "the Materials Project"}], "energy_above_that_mixture_meV_per_atom": 26}, "notes_on_the_results": {"notes": ["The lowest orders that were compared lie within 1 meV per magnetic atom of each other, so in this method the crystal would order only below about 10 K, if at all, unless other pairs of spins couple more strongly.", "Through its 6 O, each Na shares edges with 6 Na, 2 Ce and 4 Y, and corners with 2 Ce and 4 Y. Through its 6 O, Ce shares edges with 6 Na and 6 Y, and corners with 6 Na. Through its 6 O, Y shares edges with 6 Na, 3 Ce and 3 Y, and corners with 6 Na.", "The magnetic order is undecided, since the lowest states are too close to rank with confidence.", "The gap depends on the order: in r²SCAN+U and on the same k-points, another state, with opposed spins and no net moment, has a gap that is 0.05 eV wider.", "Occupations of the f shells' natural orbitals, out of 1 for each spin, with U = 1 eV on Ce: Ce, majority 0.98, 0.05, 0.03 × 2, 0.01 × 3 and minority 0.04, 0.03 × 2, 0.01 × 3, 0.00.", "The band gap is direct, at the zone-boundary point k = (0, 1, 0). Both edges of the gap belong to the majority spin. The valence bands are as high at Γ, to within 0.01 eV. Here k is in the reciprocal axes of the conventional cell."]}, "run_times": {"relaxation_and_ground_state": ["The learned potential PET-MAD, first guess at the structure, which DFT may not use (12 atoms): 9 s on 4 vCPUs (AMD EPYC).", "r²SCAN+U single point, 8 runs: from 14 s (12 atoms, 60 k-points, light settings) to 52 s (24 atoms, 30 k-points, spin-polarised, light settings) on 4 vCPUs (Intel Xeon), summing to 3.7 min.", "r²SCAN+U single point, 7 runs (spin-polarised): from 8 s (24 atoms, 32 k-points, light settings) to 37 s (12 atoms, 240 k-points) on 16 vCPUs, summing to 2.4 min.", "r²SCAN+U search for the lowest filling of the orbitals, 2 runs (12 atoms, 20 k-points, spin-polarised, light settings): 23 to 25 s each on 4 vCPUs (Intel Xeon).", "r²SCAN+U relaxation (12 atoms, 60 k-points, spin-polarised, 7 steps): 80 s on 16 vCPUs (Intel Xeon).", "r²SCAN+U single point with band energies, 2 runs (12 atoms, 240 k-points, spin-polarised): 12 s (bands at 25 k-points) and 47 s (bands at 94 k-points) on 16 vCPUs.", "Together these used 94 vCPU-minutes."]}}